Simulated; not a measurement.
{"formula": "Ba2PdIn4Ga3", "space_group": "P-4m2", "property": "relaxed structure and formation energy", "method": {"name": "r²SCAN", "program": "dft", "known_error": "On alloys and other crystals with few anions or none in our tests, it missed measured formation enthalpies by 0.05 eV per atom and volumes by 1.5% on average. Its competing phases and elements may have used any of our builds. Put on one zero, their energies agreed within 0.13 meV per atom in nine of ten, but about one magnetic run in fifty ended in another state."}, "notes": ["A learned potential took the relaxation's first steps, and DFT finished it. No distortion of lower symmetry was looked for, except any that an order of spins or orbitals brings, so the crystal may be unstable against one.", "The hull is built from a list of measured and predicted phases of these elements, in the same method. Most of those were relaxed by a learned potential and then loosely by DFT, which in a few left the potential's cell as it was.", "In our tests the cohesive energies of 22 transition metals missed by 0.4 eV per atom on average, and a compound carries its elements' errors in proportion.", "The states at the Fermi level are averaged over about 0.1 eV.", "A label such as In1 counts that element's sites, in the structure's order.", "Our list of phases has no other structure of this formula, so none was compared."], "structure": {"cell": {"a": 4.779, "c": 11.317}, "sites": [["Ba", "2g", 0, 0.5, 0.2423], ["Pd", "1a", 0, 0, 0], ["In", "1c", 0.5, 0.5, 0.5], ["In", "1d", 0, 0, 0.5], ["In", "2g", 0, 0.5, 0.8824], ["Ga", "1b", 0.5, 0.5, 0], ["Ga", "2g", 0, 0.5, 0.6385]], "relaxed_in": "r²SCAN", "before_relaxation": {"source": "a calculated one from the Alexandria database", "space_group": "P-4m2", "cell": {"a": 4.809, "c": 11.501}, "sites": [["Ba", "2g", 0, 0.5, 0.2426], ["Pd", "1a", 0, 0, 0], ["In", "1c", 0.5, 0.5, 0.5], ["In", "1d", 0, 0, 0.5], ["In", "2g", 0, 0.5, 0.881], ["Ga", "1b", 0.5, 0.5, 0], ["Ga", "2g", 0, 0.5, 0.6396]]}}, "values": {"formation_energy_eV_per_atom": -0.526, "energy_above_hull_meV_per_atom": 57, "cohesive_energy_eV_per_atom": 3.15, "band_gap_eV": 0.0, "states_at_fermi_level_per_eV_per_atom": 0.52, "unenhanced_sommerfeld_coefficient_mJ_per_K2_per_mol_of_atoms": 1.23, "density_g_per_cm3": 6.74, "volume_Å3_per_atom": 25.85, "magnetic_order": "none", "dimensions_of_bonding": 3, "is_polar": false, "nearest_neighbours_Å": {"In–Ga": 2.74, "Pd–In": 2.74, "Ba–Pd": 3.64}, "neighbours": {"Ba": "2 Pd at 3.64 Å, 6 Ga at 3.64 Å and 8 In (4 at 3.66 and 4 at 3.77 Å)", "Pd": "4 In at 2.74 Å, 4 Ga at 3.38 Å and 4 Ba at 3.64 Å", "In1 and In2": "4 Ga at 2.86 Å, 4 In at 3.38 Å and 4 Ba at 3.77 Å [distorted cuboctahedron]", "In3": "2 Pd at 2.74 Å, 3 Ga (2 at 2.74 and 1 at 2.76 Å) and 4 Ba at 3.66 Å", "Ga1": "4 In at 2.74 Å, 4 Pd at 3.38 Å and 4 Ba at 3.64 Å", "Ga2": "5 In (1 at 2.76 and 4 at 2.86 Å) and 4 Ba at 3.64 Å"}, "lowest_mixture_of_other_formulas": [{"formula": "BaIn2", "space_group": "Imma", "share_of_atoms": 0.3, "formation_energy_eV_per_atom": -0.655, "structure_is_from": "the Materials Project"}, {"formula": "BaGa4", "space_group": "I4/mmm", "share_of_atoms": 0.25, "formation_energy_eV_per_atom": -0.509, "structure_is_from": "the Materials Project"}, {"formula": "BaIn4", "space_group": "I4/mmm", "share_of_atoms": 0.25, "formation_energy_eV_per_atom": -0.513, "structure_is_from": "the Materials Project"}, {"formula": "PdGa", "space_group": "P2_13", "share_of_atoms": 0.2, "formation_energy_eV_per_atom": -0.656, "structure_is_from": "the Materials Project"}], "energy_above_that_mixture_meV_per_atom": 57}, "notes_on_the_results": {"notes": ["The formation energy is relative to bcc Ba, fcc Pd (ferromagnetic in r²SCAN, unlike the real metal; the moments lower that metal by about 10 meV per Pd atom), tetragonal In and α-Ga.", "No moments survive from a start with parallel spins."]}, "run_times": {"relaxation_and_ground_state": ["The learned potential PET-MAD, first guess at the structure, which DFT may not use (10 atoms): 9 s on 4 vCPUs (AMD EPYC).", "r²SCAN single point, 4 runs (10 atoms): from 10 s (128 k-points, light settings) to 24 s (384 k-points) on 4 vCPUs (AMD EPYC), summing to 68 s.", "r²SCAN relaxation, 2 runs (10 atoms, 5 steps): 11 s (144 k-points) and 16 s (384 k-points) on 16 vCPUs (AMD EPYC).", "r²SCAN single point with band energies (10 atoms, 192 k-points, bands at 101 k-points): 15 s on 16 vCPUs (AMD EPYC).", "Together these used 16 vCPU-minutes."]}}